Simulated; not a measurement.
{"formula": "PbCd6O8", "space_group": "Fm-3m", "property": "effective masses", "method": {"name": "r²SCAN without spin–orbit coupling or phonons, as the bare bands' conductivity masses, averaged over each edge's carriers at 300 K", "program": "The DFT code and BoltzTraP2 26.3.1"}, "notes": ["The distance to the next band is the least at one k-point, among the states within 0.1 eV of the edge.", "The remaining notes are on the crystal's structure and ground state.", "The gap of an oxide of Zn, Cd, In or tetravalent Sn in r²SCAN is often half the real one."], "caution": "Some of these results are doubtful; see the notes after them.", "values": {"electron_mass_mₑ": 0.19, "electron_density_of_states_mass_mₑ": 0.18, "effective_density_of_conduction_states_at_300_K_per_cm3": 1.9e+18, "conduction_bottom_at": "Γ", "distance_to_the_next_conduction_band_eV": 3.38, "hole_mass_mₑ": 1.1, "hole_density_of_states_mass_mₑ": 5.1, "effective_density_of_valence_states_at_300_K_per_cm3": 2.9e+20, "valence_top_at": "Γ", "distance_to_the_next_valence_band_eV": 0.0}, "structure": {"cell": {"a": 9.423}, "sites": [["Pb", "4a", 0, 0, 0], ["Cd", "24d", 0, 0.25, 0.25], ["O", "8c", 0.25, 0.25, 0.25], ["O", "24e", 0.2314, 0, 0]], "relaxed_in": "r²SCAN", "starting_structure": "a calculated one from the Alexandria database"}, "ground_state": {"method": "r²SCAN", "program": "dft", "energy_above_hull_meV_per_atom": 27, "magnetic_order": "none"}, "notes_on_the_results": {"notes": ["Three bands meet at the valence top, to within 5 meV.", "The gap of these bands, 0.42 eV, is well under HSE06's with spin–orbit coupling, 1.27, so a light band's mass is probably too light."], "on_the_method": {"known_error": "These bands' gap is far from HSE06's, which our tests don't cover, and a light band's mass can then be off by a factor of two or more."}}, "run_times": {"this_property": ["r²SCAN single point with band energies (15 atoms, 5×5×5 k-mesh, bands at 20 k-points): 11 s on 4 vCPUs (Intel Xeon).", "r²SCAN single point with band energies, 5 runs (15 atoms, 5×5×5 k-mesh): from 6 s (bands at 98 k-points) to 21 s (bands at 320 k-points) on 16 vCPUs, summing to 59 s.", "BoltzTraP2, band interpolation and Boltzmann transport (15 atoms, 7 bands, 440 irreducible k-points): 15 s on 4 vCPUs (AMD EPYC).", "Together these used 17 vCPU-minutes."]}}